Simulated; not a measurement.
{"formula": "YBe13", "space_group": "Fm-3c", "property": "plasma frequency and Fermi velocity", "method": {"name": "r²SCAN", "program": "The DFT code and BoltzTraP2 26.3.1", "known_error": "In our tests on 28 metals, its plasma frequencies missed the measured ones by 13% in the median and were mostly too high, most of all in the magnets Fe and FeSn, at 1.7 and 2.6 times the measured."}, "notes": ["BoltzTraP2 interpolated the bands from 455 irreducible k-points. The sums over the Fermi surface are at 300 K, without spin–orbit coupling. The plasma frequency is Drude's, unscreened. All electrons are taken to have one mean free path λ, which isn't calculated. Correlations that make electrons heavier are left out."], "structure": {"cell": {"a": 10.19}, "sites": [["Y", "8a", 0.25, 0.25, 0.25], ["Be", "8b", 0, 0, 0], ["Be", "96i", 0, 0.1137, 0.1764]], "relaxed_in": "r²SCAN", "starting_structure": "a calculated one from the Materials Project"}, "values": {"plasma_frequency_eV": 4.18, "rms_fermi_velocity_1e5_m_per_s": 5.94, "resistivity_times_mean_free_path_1e-16_ohm_m2": 17.7}, "ground_state": {"method": "r²SCAN", "program": "dft", "energy_above_hull_meV_per_atom": 0, "magnetic_order": "none"}, "run_times": {"this_property": ["r²SCAN single point with band energies, 9 runs (28 atoms, 6×6×6 k-mesh): from 6 s (bands at 20 k-points) to 19 s (bands at 320 k-points) on 16 vCPUs (AMD EPYC), summing to 1.9 min.", "BoltzTraP2, band interpolation and Boltzmann transport, 5 runs (28 atoms, 6 bands): from 7 s (20 irreducible k-points) to 12 s (455 irreducible k-points) on 4 vCPUs (Intel Xeon), summing to 41 s.", "Together these used 33 vCPU-minutes."]}}